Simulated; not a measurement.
{"material": "amorphous Nb₀.₉Si₀.₁O₂.₄₅ on monolayer MoSe₂", "family": "amorphous insulators on monolayer channels", "design": {"channel": "MoSe2", "host": "Nb", "guest": "Si", "share": 0.1, "nitrogen": 0}, "what": "one cell of amorphous Nb₀.₉Si₀.₁O₂.₄₅", "formula": "Nb26O71Si3", "method": "Quenched from the melt with the learned potential PET-MAD, which also gave the vibrations, and relaxed with its cell in r²SCAN (our DFT code). The gap with vibrations is from one snapshot, so its difference from the gap at rest is noisy. A gap is at Γ. It passes over one filled level for every 20 anions, and up to as many empty ones that are spread over fewer than ten atoms. The number of empty levels that are passed over is 0 in r²SCAN, 0 in HSE06, and in dielectric-dependent PBE0 0 at rest and 3 in the snapshot. So those four gaps may not all end on the same level. With no empty level passed over in each, and the same filled ones, the gaps would be 3.41, 4.45, 5.14 and 4.46 eV. Our DFT code is version 0.2.0, and VASP is version 6.6.1, in our patched build r10. PET-MAD gives forces in two ways, as the gradient of its energy and by a quicker direct prediction, which needn't agree with it. This cell was quenched with the gradient, and the glasses in the method's own check against measurements with the direct forces. The optical permittivity is from r²SCAN in VASP.", "check_against_measurements": {"summary": "This method failed its check, against 20 barriers for holes by photoemission on MoS₂ and WS₂ of one or more layers. A change of insulator was 1.31 eV off (root mean square), where 0.5 was allowed and predicting no change gives 1.28. The values were 1.0 eV off, and the worst, one each of TiO₂ and ZnO, 2.5 eV. Three changes of channel on silica were 0.95 eV off, against 0.57. Six conduction edges by internal photoemission were from 0.4 eV too low to 1.4 eV too high. These figures are from before hydrogen was tethered to the anions in the melt. The channel's gap, which the barrier for electrons subtracts, is unchecked, as are the density, the permittivity and the bonds.", "properties": {}}, "caveats": ["By our own rule, a cell is partly crystallised if its cations' strongest Bragg peak is over half a perfect crystal's. Glassy ones have 0.15 to 0.4 of it, and some lie between.", "The hybrid's gaps of these glasses can miss those of real films by about 2 eV either way. Silica's is 9.9 eV against a measured 8.9 (Afanas'ev and Stesmans, 2000)."], "quench_ps": 13.8, "partly_crystallised": false, "density_g_cm3": 3.993, "optical_permittivity_zz": 4.138, "gap_ev": {"r2scan": 3.408, "hse06": 4.446, "dielectric_dependent_pbe0": 5.138, "dielectric_dependent_pbe0_with_vibrations": null}, "cations": {"Nb": {"anions_around": 5.423, "median_bond_angstrom": 1.943}, "Si": {"anions_around": 4.0, "median_bond_angstrom": 1.614}}, "largest_force_left_ev_angstrom": 0.036, "structure_from_learned_potential": {"lattice_angstrom": [[11.656, 0.0, 0.0], [0.0, 11.656, 0.0], [0.0, 0.0, 11.656]], "sites_fractional": [["Nb", 0.7163, 0.686, 0.6473], ["Nb", 0.6016, 0.6704, 0.2194], ["Nb", 0.841, 0.3436, 0.2751], ["Si", 0.1555, 0.419, 0.336], ["Si", 0.0878, 0.3358, 0.8987], ["O", 0.0545, 0.2808, 0.6219], ["O", 0.9629, 0.8522, 0.7895], ["Nb", 0.7539, 0.3862, 0.5914], ["O", 0.4937, 0.5402, 0.1719], ["O", 0.0457, 0.9874, 0.3725], ["O", 0.0184, 0.8382, 0.1212], ["O", 0.4522, 0.7385, 0.2849], ["O", 0.4507, 0.3598, 0.0296], ["Nb", 0.3931, 0.4184, 0.1901], ["O", 0.2839, 0.4637, 0.3066], ["O", 0.1148, 0.6127, 0.1457], ["O", 0.5909, 0.3109, 0.5649], ["O", 0.7921, 0.9549, 0.4413], ["O", 0.2999, 0.1846, 0.615], ["O", 0.8039, 0.665, 0.5077], ["O", 0.6755, 0.3141, 0.2301], ["O", 0.0661, 0.4428, 0.9871], ["Nb", 0.0236, 0.6984, 0.7264], ["O", 0.3467, 0.6271, 0.6615], ["Nb", 0.5041, 0.4042, 0.8923], ["O", 0.462, 0.3203, 0.7577], ["Nb", 0.9408, 0.5884, 0.4546], ["Nb", 0.0914, 0.7479, 0.2304], ["O", 0.7178, 0.744, 0.8274], ["O", 0.5618, 0.163, 0.1033], ["O", 0.5354, 0.7487, 0.0196], ["O", 0.2648, 0.0732, 0.0658], ["O", 0.1876, 0.3651, 0.8035], ["O", 0.6352, 0.1141, 0.326], ["O", 0.3731, 0.5082, 0.8627], ["Si", 0.1317, 0.4778, 0.104], ["Nb", 0.668, 0.9549, 0.3419], ["O", 0.662, 0.8359, 0.2331], ["O", 0.6383, 0.9614, 0.8438], ["O", 0.087, 0.4014, 0.214], ["Nb", 0.1936, 0.291, 0.5597], ["O", 0.3685, 0.2439, 0.1961], ["O", 0.5169, 0.0885, 0.707], ["O", 0.8481, 0.0604, 0.7818], ["O", 0.228, 0.8132, 0.2878], ["Nb", 0.6927, 0.2489, 0.0702], ["Nb", 0.9505, 0.1729, 0.7184], ["Nb", 0.6489, 0.6725, 0.9588], ["O", 0.6526, 0.3223, 0.9367], ["O", 0.5362, 0.9109, 0.4166], ["Nb", 0.7869, 0.9111, 0.7963], ["O", 0.1722, 0.2935, 0.4001], ["O", 0.4882, 0.369, 0.334], ["Nb", 0.4646, 0.2107, 0.6277], ["O", 0.8828, 0.49, 0.3158], ["O", 0.3984, 0.9951, 0.256], ["O", 0.9403, 0.1033, 0.5635], ["O", 0.5958, 0.5377, 0.8903], ["O", 0.0817, 0.0994, 0.7841], ["Nb", 0.476, 0.9895, 0.845], ["Nb", 0.0284, 0.8451, 0.9466], ["O", 0.4717, 0.1706, 0.4691], ["O", 0.9218, 0.2174, 0.3372], ["O", 0.7409, 0.3326, 0.4262], ["O", 0.3368, 0.8419, 0.5049], ["O", 0.7742, 0.8548, 0.6532], ["Nb", 0.8751, 0.0096, 0.0793], ["O", 0.7752, 0.1168, 0.0189], ["Nb", 0.5863, 0.2643, 0.3903], ["O", 0.6564, 0.6042, 0.3373], ["O", 0.1879, 0.8003, 0.6969], ["O", 0.4162, 0.856, 0.7817], ["O", 0.0151, 0.0425, 0.0223], ["O", 0.7183, 0.6342, 0.0985], ["O", 0.8078, 0.2733, 0.6826], ["O", 0.4638, 0.0013, 0.9994], ["O", 0.0888, 0.5037, 0.4209], ["O", 0.136, 0.578, 0.7534], ["O", 0.9725, 0.2931, 0.8354], ["Nb", 0.3334, 0.7823, 0.6569], ["Nb", 0.3824, 0.8588, 0.3485], ["Nb", 0.2681, 0.4963, 0.744], ["O", 0.8427, 0.0141, 0.2358], ["O", 0.1457, 0.2313, 0.969], ["O", 0.8911, 0.4578, 0.5454], ["O", 0.267, 0.4584, 0.0884], ["O", 0.8866, 0.6355, 0.7358], ["O", 0.2794, 0.4203, 0.5953], ["O", 0.9845, 0.7104, 0.336], ["Nb", 0.1868, 0.0821, 0.9158], ["Nb", 0.404, 0.1017, 0.1351], ["O", 0.8478, 0.8839, 0.9746], ["Nb", 0.9223, 0.061, 0.4057], ["O", 0.1689, 0.9136, 0.9211], ["O", 0.0284, 0.6762, 0.5647], ["O", 0.575, 0.7242, 0.6184], ["O", 0.0566, 0.6996, 0.9133], ["O", 0.694, 0.5158, 0.6637], ["O", 0.3268, 0.0824, 0.8398], ["O", 0.8475, 0.3153, 0.1165]]}, "structure_after_r2scan": {"lattice_angstrom": [[11.104, -0.0, 0.016], [-0.0, 11.562, -0.103], [0.016, -0.103, 11.777]], "sites_fractional": [["Nb", 0.7153, 0.6803, 0.6574], ["Nb", 0.6163, 0.6715, 0.2137], ["Nb", 0.8399, 0.3415, 0.2706], ["Si", 0.1598, 0.4254, 0.3492], ["Si", 0.077, 0.3587, 0.9339], ["O", 0.0387, 0.2578, 0.6483], ["O", 0.977, 0.8467, 0.7738], ["Nb", 0.7378, 0.3781, 0.5834], ["O", 0.5162, 0.535, 0.1596], ["O", 0.028, 0.9438, 0.2965], ["O", 0.9943, 0.8398, 0.0979], ["O", 0.4541, 0.7234, 0.2851], ["O", 0.4402, 0.3488, 0.0328], ["Nb", 0.4082, 0.42, 0.1945], ["O", 0.2972, 0.4561, 0.3199], ["O", 0.1124, 0.6395, 0.1608], ["O", 0.5738, 0.3068, 0.557], ["O", 0.8008, 0.997, 0.4388], ["O", 0.2769, 0.1215, 0.5958], ["O", 0.7875, 0.6644, 0.5139], ["O", 0.6751, 0.3048, 0.2155], ["O", 0.0614, 0.4741, 0.0106], ["Nb", 0.0374, 0.684, 0.7073], ["O", 0.3562, 0.5858, 0.6553], ["Nb", 0.4902, 0.4084, 0.8978], ["O", 0.4459, 0.3344, 0.7594], ["Nb", 0.9311, 0.5894, 0.4477], ["Nb", 0.0658, 0.7785, 0.2372], ["O", 0.7208, 0.7549, 0.8316], ["O", 0.5882, 0.146, 0.0775], ["O", 0.537, 0.7497, 0.0277], ["O", 0.2871, 0.1097, 0.0986], ["O", 0.1677, 0.3702, 0.8271], ["O", 0.5962, 0.1016, 0.2993], ["O", 0.3547, 0.5071, 0.8681], ["Si", 0.1346, 0.5044, 0.1253], ["Nb", 0.664, 0.9613, 0.3412], ["O", 0.6664, 0.8388, 0.2364], ["O", 0.637, 0.9803, 0.8332], ["O", 0.0889, 0.4186, 0.2269], ["Nb", 0.155, 0.211, 0.542], ["O", 0.4335, 0.2463, 0.2283], ["O", 0.4879, 0.1086, 0.7073], ["O", 0.8496, 0.0668, 0.7453], ["O", 0.2186, 0.8097, 0.3032], ["Nb", 0.7129, 0.2507, 0.052], ["Nb", 0.9418, 0.2037, 0.7682], ["Nb", 0.6537, 0.6763, 0.9581], ["O", 0.6553, 0.3274, 0.9301], ["O", 0.5397, 0.9065, 0.4258], ["Nb", 0.7872, 0.9209, 0.7849], ["O", 0.1572, 0.2989, 0.409], ["O", 0.51, 0.4108, 0.3462], ["Nb", 0.4279, 0.2233, 0.618], ["O", 0.8757, 0.4902, 0.3127], ["O", 0.4073, 0.968, 0.249], ["O", 0.0513, 0.091, 0.4851], ["O", 0.5918, 0.5414, 0.892], ["O", 0.0621, 0.1193, 0.8387], ["Nb", 0.4638, 0.0016, 0.8445], ["Nb", 0.0377, 0.8329, 0.9272], ["O", 0.436, 0.1881, 0.4562], ["O", 0.9349, 0.2103, 0.3149], ["O", 0.7354, 0.3065, 0.417], ["O", 0.349, 0.8033, 0.5095], ["O", 0.7658, 0.8513, 0.6473], ["Nb", 0.8928, 0.0079, 0.0806], ["O", 0.814, 0.1272, 0.9983], ["Nb", 0.5621, 0.2687, 0.3735], ["O", 0.6744, 0.6076, 0.3298], ["O", 0.2095, 0.7634, 0.7039], ["O", 0.4113, 0.8674, 0.7785], ["O", 0.0387, 0.0687, 0.0804], ["O", 0.7384, 0.643, 0.0913], ["O", 0.7988, 0.2843, 0.69], ["O", 0.4572, 0.9931, 0.0013], ["O", 0.091, 0.5196, 0.4278], ["O", 0.1303, 0.5449, 0.7032], ["O", 0.9449, 0.3203, 0.8828], ["Nb", 0.3657, 0.7479, 0.6569], ["Nb", 0.3815, 0.8417, 0.3532], ["Nb", 0.2719, 0.4595, 0.7329], ["O", 0.8192, 0.0233, 0.2225], ["O", 0.1377, 0.2571, 0.006], ["O", 0.8787, 0.4543, 0.5302], ["O", 0.2762, 0.4805, 0.1074], ["O", 0.8811, 0.6335, 0.7277], ["O", 0.2822, 0.3371, 0.6115], ["O", 0.9537, 0.7135, 0.3283], ["Nb", 0.1858, 0.1031, 0.9624], ["Nb", 0.4422, 0.0915, 0.1498], ["O", 0.8633, 0.9063, 0.9465], ["Nb", 0.9403, 0.0555, 0.3674], ["O", 0.1696, 0.9305, 0.9405], ["O", 0.0198, 0.6945, 0.5509], ["O", 0.5543, 0.7193, 0.6548], ["O", 0.0773, 0.6878, 0.8937], ["O", 0.6795, 0.5108, 0.655], ["O", 0.3183, 0.1083, 0.8673], ["O", 0.8609, 0.3284, 0.1135]]}, "notes_on_the_results": {"why_null": "Values of dielectric_dependent_pbe0_with_vibrations that aren't known to be sound are left out."}, "run_times": ["r²SCAN and HSE06 on the channel in our DFT code, 2 runs (3 to 12 atoms): 10 to 58 s each on 16 vCPUs (AMD EPYC).", "melt and quench of the film with PET-MAD, 16 runs (126 atoms): 2,004 to 3,536 s each on 4 vCPUs (AMD EPYC).", "relaxation of the sheet on the film with PET-MAD and D3, 16 runs (162 atoms): 391 to 1,200 s each on 4 vCPUs (AMD EPYC).", "r²SCAN+rVV10 relaxation of the stack in our DFT code, 16 runs (162 atoms): 89 to 270 s each on 16 vCPUs (AMD EPYC, Intel Xeon).", "melt, quench and vibrations of the glass with PET-MAD, on its energy's gradient, 6 runs (100 atoms): 3,051 to 4,441 s each on 4 vCPUs (AMD EPYC).", "r²SCAN relaxation of the glass in our DFT code, 6 runs (100 atoms): 142 to 610 s each on 16 vCPUs (AMD EPYC, Intel Xeon).", "levels of the glass in our DFT code, once with HSE06 and twice with dielectric-dependent PBE0, 6 runs (100 atoms): 265 to 625 s each on 16 vCPUs (AMD EPYC, Intel Xeon)."]}